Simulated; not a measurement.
{"formula": "Ba8RhCuAu2", "space_group": "P2/m", "property": "orbital make-up of the electronic states", "method": {"name": "r²SCAN, with Löwdin's projections of the states", "program": "our DFT code", "known_error": "In our tests on 61 crystals, our DFT code and VASP agreed within 0.05 eV on a centre and 1 point on a share nine times in ten, but another choice of orbitals often changes a share by 10 to 60% of itself, and typically moves a centre by 0.1 eV, or by 0.3 for an early metal's d and 0.7 for a metal's p."}, "notes": ["Our DFT code projects the states on free atoms' orbitals, made orthogonal by Löwdin's method, and our own script averages over energy, so counts and shares are approximate.", "A shell's centre is the mean energy of the middle 80% of its filled states, over all its element's atoms, and its marks are the means around their 10% and 90% points. Its count includes its share of the bonds, so a formally empty shell has one too.", "Energies are from the Fermi level, and states are counted down to −12 eV, or −17 for Ba 5p. A shell may have gaps between its marks, so its centre is a mean and needn't be a level. Weight in a distant band can pull a mark far out, and the centre too.", "Densities of states are of both spins, and are converged to about 5%, except beside narrow peaks and in dips. Those at the Fermi level are averaged over about 0.1 eV, so beside a steep edge they take in its tail.", "The rest of the states lies in shells that aren't named, such as most elements' outer s, or in no orbital, as between the atoms. Most metals' empty p shells aren't projected on, so their neighbours' counts and shares take in part of that weight.", "The empty d shell of Ba is projected on for the shares, and not for the counts.", "The d shell of Ba is wide enough to take in part of the neighbours' states, so its weight at the Fermi level can be too high.", "These states are calculated without spin–orbit coupling, which would split Au 5d and Ba 5p."], "values": {"filled_shells": {"Ba 5p": {"electrons_per_atom": 6.0, "centre_eV": -14.44, "lower_mark_eV": -14.7, "upper_mark_eV": -14.2}, "Rh 4d": {"electrons_per_atom": 9.1, "centre_eV": -1.88, "lower_mark_eV": -2.0, "upper_mark_eV": -1.7}, "Cu 3d": {"electrons_per_atom": 9.9, "centre_eV": -3.02, "lower_mark_eV": -3.1, "upper_mark_eV": -3.0}, "Au 5d": {"electrons_per_atom": 9.8, "centre_eV": -4.89, "lower_mark_eV": -5.0, "upper_mark_eV": -4.8}}, "states_at_the_fermi_level_per_eV_per_atom": 0.61, "mean_states_per_eV_per_atom_in_ranges_from_the_fermi_level": {"−1.5 to 0 eV": 0.56, "−0.3 to 0 eV": 0.49, "0 to 0.3 eV": 0.85, "0 to 1.5 eV": 1.45}, "shares_at_the_fermi_level_percent": {"Ba 5d": 65, "Rh 4d": 2, "Au 5d": 1, "the rest": 32}, "states_at_the_fermi_level_per_eV_per_atom_of_its_element": {"Ba 5d": 0.6, "Rh 4d": 0.11, "Cu 3d": 0.018, "Au 5d": 0.02}}, "structure": {"cell": {"a": 7.623, "b": 9.538, "c": 7.689, "beta": 89.95}, "sites": [["Ba", "2m", 0.2767, 0, 0.2935], ["Ba", "2n", 0.2914, 0.5, 0.3081], ["Ba", "4o", 0.2015, 0.2366, 0.8141], ["Rh", "1a", 0, 0, 0], ["Cu", "1b", 0, 0.5, 0], ["Au", "2l", 0.5, 0.2465, 0.5]], "relaxed_in": "r²SCAN", "starting_structure": "a calculated one from the Alexandria database"}, "ground_state": {"method": "r²SCAN", "program": "our DFT code", "energy_above_hull_meV_per_atom": 22, "magnetic_order": "none"}, "notes_on_the_results": {"notes": ["Within 1.5 eV of the Fermi level the density of states, per eV and atom and averaged over about 0.1 eV, is highest (2.20) at +0.95 eV. Unaveraged, it is under 0.002, as in a gap or a very light band, from about −1.53 to −1.33 eV."]}, "run_times": {"this_property": ["Our DFT code, r²SCAN single point with density of states, 2 runs (12 atoms, 100 k-points, 567-point k-mesh for the density of states): 57 to 74 s each on 16 vCPUs (AMD EPYC).", "Of these, the runs added for the analysis of the shells (methods run: r²SCAN) used 15 vCPU-minutes.", "Of these, the runs added for the analysis of the Fermi level (methods run: r²SCAN) used 20 vCPU-minutes.", "A calculation may also rest on runs that weren't added for it."]}}